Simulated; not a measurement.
{"formula": "Na2PuF6", "space_group": "Immm", "property": "effective masses", "method": {"name": "r²SCAN without spin–orbit coupling or phonons, as the bare bands' conductivity masses, averaged over each edge's carriers at 300 K", "program": "The DFT code and BoltzTraP2 26.3.1"}, "notes": ["A carrier's mass is the harmonic mean over directions.", "The distance to the next band is the least at one k-point, among the states within 0.1 eV of the edge.", "A density-of-states mass is that of one band with both spins which would hold as many carriers.", "The moments are held in their order, which a real crystal may have lost at 300 K. Another order, even of nearly the same energy, can halve or double a heavy mass.", "Values are capped at 50 mₑ. A heavier mass is only rough, and the interpolation's noise can make it far too light.", "In reality an actinide's 5f bands are much changed by spin–orbit coupling and by correlation, which are left out, so the figures for any edge that is made of them are only a rough guide.", "Coordinates of k are in the reciprocal axes of the conventional cell.", "The remaining notes are on the crystal's structure and ground state.", "A partly filled 5f shell has several states in r²SCAN, and a calculation can end in one that is up to 0.1 eV per atom above the lowest, with another gap and another ranking of the magnetic orders.", "r²SCAN puts the filled 5f levels of plutonium too high and the empty ones too low, so the real gap may be much wider than r²SCAN's, as it was by 1.5 to 2 eV in our tests of three dioxides.", "r²SCAN can choose the wrong magnetic order, or give one to a crystal that really has none."], "caution": "Some of these results are doubtful; see the notes after them.", "values": {"electron_mass_mₑ": 15, "electron_masses_by_direction_mₑ": {"along a": 5.1, "along b": "over 50", "along c": "over 50"}, "electron_density_of_states_mass_mₑ": 13, "effective_density_of_conduction_states_at_300_K_per_cm3": 1.2e+21, "conduction_bottom_at": "zone-boundary point k = (0.5, 0, 0.5)", "distance_to_the_next_conduction_band_of_its_spin_eV": 0.3, "distance_to_the_conduction_bottom_of_the_other_spin_eV": 0.93, "hole_mass_mₑ": 9.6, "hole_masses_by_direction_mₑ": {"along b": 3.8, "along a": 21, "along c": "over 50"}, "hole_density_of_states_mass_mₑ": 9.0, "effective_density_of_valence_states_at_300_K_per_cm3": 6.7e+20, "valence_top_at": "zone-boundary point k = (0, 0, 1)", "distance_to_the_next_valence_band_of_its_spin_eV": 0.41, "distance_to_the_valence_top_of_the_other_spin_eV": 2.13}, "structure": {"cell": {"a": 3.948, "b": 5.518, "c": 11.196}, "sites": [["Na", "4i", 0, 0, 0.3291], ["Pu", "2a", 0, 0, 0], ["F", "4h", 0, 0.2736, 0.5], ["F", "8l", 0, 0.2469, 0.1536]], "relaxed_in": "r²SCAN", "starting_structure": "a calculated one, made by putting other elements into a structure from the Materials Project or the Crystallography Open Database and relaxing it with the learned potential PET-OMat"}, "ground_state": {"method": "r²SCAN", "program": "dft", "energy_above_hull_meV_per_atom": 7, "magnetic_order": "ferromagnetic", "kind_of_order_is_decided_in_this_method": false}, "notes_on_the_results": {"notes": ["Electrons, whose edge lies at the zone-boundary point k = (0.5, 0, 0.5): 5.06 mₑ along a, 130 along b and 16000 along c, with a harmonic mean of 14.6. Their density-of-states mass, that of one band with both spins which would hold as many carriers as all their valleys do, is 12.9 mₑ. At the edge's own wavevector, the next band of its spin lies 0.43 eV higher. Among the states within 0.1 eV of the edge, that vertical distance falls to about 0.30 eV. The other spin's edge lies about 0.93 eV higher.", "Holes, whose edge lies at the zone-boundary point k = (0, 0, 1): 3.80 mₑ along b, 21.0 along a and 1400 along c, with a harmonic mean of 9.62. Their density-of-states mass, that of one band with both spins which would hold as many carriers as all their valleys do, is 8.95 mₑ. At the edge's own wavevector, the next band of its spin lies 0.57 eV lower. Among the states within 0.1 eV of the edge, that vertical distance falls to about 0.41 eV. The other spin's edge lies about 2.13 eV lower.", "The gap of these bands, 1.34 eV, is well under HSE06's, 3.56, so their edges may be other states than the real ones, or have other shapes.", "The remaining notes are on the crystal's structure and ground state.", "The crystal lies 7 meV per atom above another structure of this formula, one built by analogy with a form of Na₂UF₆, in space group P-3.", "The ground state's moments on plutonium are the spins alone, without the orbital moments that spin–orbit coupling brings. The real moments on plutonium, and their order, may be quite different, or they may vanish.", "The magnetic order is undecided, since the lowest states are too close to rank with confidence."], "on_the_method": {"known_error": "We have no test on magnets or on bands as narrow as its electrons' and holes', whose masses depend strongly on the functional, and whose real carriers often hop as small polarons."}}, "run_times": {"this_property": ["r²SCAN single point with band energies, 4 runs (9 atoms, 320 k-points, spin-polarised): from 18 s (bands at 320 k-points) to 40 s (bands at 290 k-points) on 16 vCPUs, summing to 1.9 min.", "r²SCAN single point with band energies (9 atoms, 320 k-points, bands at 1 k-point, spin-polarised): 76 s on 4 vCPUs (Intel Xeon).", "BoltzTraP2, band interpolation and Boltzmann transport (9 atoms, 4 bands, 327 irreducible k-points): 5 s on 4 vCPUs (Intel Xeon).", "Together these used 37 vCPU-minutes."]}}